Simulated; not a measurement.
{"formula": "Na3LaNp2Te6", "space_group": "C2/m", "property": "magnetic ordering temperature, exchange couplings and magnons", "method": {"name": "r²SCAN linear response, with a classical Monte Carlo", "program": "The DFT code and UppASD 6.0.2", "known_error": "Our tests had too few crystals with such spins to give its error."}, "notes": ["These values belong to the calculated collinear order, which may well not be the real one, and another order would have others.", "The spins are turned slightly, with all the electrons free to relax, and the energy is mapped on E = −Σ J e·e over pairs of unit vectors, so a positive J favours parallel spins.", "The response is on a k-mesh of 80 points, with 132 empty bands and a smearing of 0.05 eV.", "The Curie–Weiss temperature is much rougher than an ordering temperature, and can have the wrong sign where couplings compete.", "With the same couplings, quantum spins S would have mean-field and Curie–Weiss temperatures (S + 1)/S times as large as these classical ones.", "The remaining notes are on the crystal's structure and ground state.", "A partly filled 5f shell has several states in r²SCAN, and a calculation can end in one that is up to 0.1 eV per atom above the lowest, with another gap and another ranking of the magnetic orders.", "The ground state's moments on neptunium are the spins alone, without the orbital moments that spin–orbit coupling brings. The real moments on neptunium, and their order, may be quite different, or they may vanish.", "Spin–orbit coupling, which is left out, splits the 5f bands of neptunium, and may change the band gap markedly.", "With moments on an open 5f shell, the gap in r²SCAN+rVV10 was typically one to two thirds of HSE06's in our tests, both without spin–orbit coupling, which may narrow them.", "r²SCAN+rVV10 can choose the wrong magnetic order, or give one to a crystal that really has none."], "caution": "Some of these results are doubtful; see the notes after them.", "values": {"curie_temperature_K": null}, "structure": {"cell": {"a": 7.873, "b": 13.666, "c": 7.857, "beta": 109.6}, "sites": [["Na", "2a", 0, 0, 0], ["Na", "4g", 0, 0.3347, 0], ["La", "2d", 0, 0.5, 0.5], ["Np", "4h", 0, 0.1668, 0.5], ["Te", "4i", 0.2421, 0, 0.7431], ["Te", "8j", 0.2498, 0.169, 0.257]], "relaxed_in": "r²SCAN+rVV10", "starting_structure": "a calculated one from the Alexandria database"}, "ground_state": {"method": "r²SCAN+rVV10", "program": "dft", "energy_above_hull_meV_per_atom": 0, "magnetic_order": "ferromagnetic", "kind_of_order_is_decided_in_this_method": false}, "notes_on_the_results": {"notes": ["Because of the f moments of Np, none of the figures below is given as a value.", "In this calculation it is an insulator. Its spins are Np 4.00 μB, with what they induce around them. Spin–orbit coupling is left out, and the functional describes the f moments of Np badly, so what follows may be far from the truth.", "The chief couplings in meV, each with the first atom's number of such neighbours: Np–Np +1.84 (3 at 4.55 Å), −0.03 (4 at 7.85 Å), −0.05 (6 at 7.88 Å).", "All of one atom's couplings add up to: Np +5.07 meV. The model fades them out between 7 and 14 Å, and each sum is of the faded ones, though the chief couplings are given whole.", "Cooled in UppASD, the model ends in another collinear order, 0.15 meV per spin below this order. That gain is 5.8% of the cooled state's energy. In that state the Np–Np pairs at 7.85 Å that are parallel in this order have a mean cosine of −1.00, and the Np–Np pairs at 9.07 Å that are parallel in this order have a mean cosine of −1.00.", "In a classical Monte Carlo (UppASD) the cooled state orders at 10 K, against 21 K in mean field. That state isn't the collinear order that was calculated. The Curie–Weiss temperature is +20 K for these classical spins.", "In our tests this response put near neighbours' couplings up to about 4 meV too far in favour of the order that it started from. With couplings as weak as these, that can decide whether the order is stable, and raise its temperature and its magnons' energies and speeds.", "The remaining notes are on the crystal's structure and ground state.", "The magnetic order is undecided, since the lowest states are too close to rank with confidence.", "The gap depends on the order: in r²SCAN+rVV10 and on the same k-points, another state, with opposed spins and no net moment, has a gap that is 0.25 eV wider.", "The magnetic order is in doubt, since the runs that ranked the orders may have filled the orbitals differently."]}, "run_times": {"this_property": ["r²SCAN single point (12 atoms, 36 k-points, spin-polarised, light settings): 58 s on 4 vCPUs (Intel Xeon).", "r²SCAN single point with exchange couplings (12 atoms, 80 k-points, spin-polarised): 4.5 min on 32 vCPUs (Intel Xeon).", "UppASD, classical Heisenberg Monte Carlo temperature scan with the model's ground state (2 spins and 60 couplings per cell, supercells of some thousands of spins): 35 s on 16 vCPUs (Intel Xeon).", "Together these used 2.6 vCPU-hours."]}}